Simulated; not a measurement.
{"formula": "CsCuHgSe2", "space_group": "Cmme", "property": "spin–orbit splittings at the band edges", "method": {"name": "r²SCAN with spin–orbit coupling", "program": "dft", "known_error": "In our tests on 11 semiconductors with no atom heavier than tellurium, r²SCAN's split-off energies were typically 5% under the measured ones (in Carrier and Wei, arXiv:cond-mat/0403409), while its gaps are usually too narrow, and its spin splittings have had only one test against measurement (Sakano et al., arXiv:1205.3005)."}, "notes": ["The bands, and so the gap, were made self-consistent with spin–orbit coupling, with no atom moved.", "The crystal has an inversion, which with time reversal keeps every level twofold, so no band's spins are split.", "Coordinates of k are in the reciprocal axes of the conventional cell.", "The remaining notes are on the crystal's structure and ground state.", "r²SCAN+rVV10 puts Cu's and Ag's filled d levels too high, so such a compound's gap is typically 0.6 to 1.1 eV too narrow, and can close."], "structure": {"cell": {"a": 6.635, "b": 14.245, "c": 6.168}, "sites": [["Cs", "4g", 0, 0.25, 0.2474], ["Cu", "4c", 0, 0, 0], ["Hg", "4b", 0.25, 0, 0.5], ["Se", "8m", 0, 0.1109, 0.7398]], "relaxed_in": "r²SCAN+rVV10", "starting_structure": "a calculated one from the Alexandria database"}, "values": {"r²SCAN_gap_without_the_coupling_eV": 1.52, "r²SCAN_gap_with_the_coupling_eV": 1.51, "valence_top_at": "zone-boundary point k = (0, 0, 0.5)", "conduction_bottom_at": "Γ", "valence_spin_splitting_meV": 0, "valence_spin_splitting_coefficient_α_eV_Å": 0, "conduction_spin_splitting_meV": 0, "conduction_spin_splitting_coefficient_α_eV_Å": 0}, "ground_state": {"method": "r²SCAN+rVV10", "program": "dft", "energy_above_hull_meV_per_atom": 54, "magnetic_order": "none"}, "notes_on_the_results": {"notes": ["Without the coupling, neither edge is a threefold level that lies clear of the other bands, so no split-off energy is given."]}, "run_times": {"this_property": ["r²SCAN single point, 2 runs (10 atoms): 14 s (36 k-points) and 24 s (128 k-points) on 4 vCPUs (Intel Xeon).", "r²SCAN single point with band energies, 3 runs (10 atoms, 36 k-points): from 18 s (bands at 25 k-points) to 32 s (bands at 63 k-points) on 4 vCPUs (Intel Xeon), summing to 69 s.", "r²SCAN+SOC single point with band energies (10 atoms, 36 k-points, with a search for the band edges over many further k-points): 23 s on 16 vCPUs (Intel Xeon).", "Together these used 13 vCPU-minutes."]}}